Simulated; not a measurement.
{"formula": "Ba2CoO4", "space_group": "Pnma", "property": "a calculation that gave no result", "of": {"calculation": "the electrons' response", "settings": {"functional": "hse06"}}, "method": {"name": "the electrons' response in HSE06, for the crystal as relaxed in r²SCAN+U (U = 2.3 eV on Co)", "program": "dft"}, "notes": ["The remaining notes are on the crystal's structure and ground state.", "In our tests on oxides, the gap in r²SCAN with a U missed measured ones by 0.5 eV on average, and was about as often too wide as too narrow.", "r²SCAN+U can choose the wrong magnetic order, or give one to a crystal that really has none."], "structure": {"cell": {"a": 7.633, "b": 5.878, "c": 10.494}, "sites": [["Ba", "4c", 0.0111, 0.25, 0.1905], ["Ba", "4c", 0.3514, 0.25, 0.9223], ["Co", "4c", 0.2761, 0.25, 0.5775], ["O", "4c", 0.0089, 0.25, 0.9162], ["O", "4c", 0.1912, 0.25, 0.4166], ["O", "8d", 0.1838, 0.0015, 0.6483]], "relaxed_in": "r²SCAN+U (U = 2.3 eV on Co)", "starting_structure": "a calculated one from the Materials Project"}, "ground_state": {"method": "r²SCAN+U", "program": "dft", "energy_above_hull_meV_per_atom": 0, "magnetic_order": "antiferromagnetic"}, "notes_on_the_results": {"notes": ["It was stopped before it finished."]}, "run_times": {"this_calculation": ["HSE06 single point (56 atoms, 8 k-points, spin-polarised): 1.8 min on 16 vCPUs (AMD EPYC).", "HSE06 DFPT permittivity and Born charges with their ground state, unfinished (56 atoms, 8 k-points, spin-polarised): 10 h on 32 vCPUs (AMD EPYC).", "Together these used 321 vCPU-hours."]}}